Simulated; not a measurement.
{"formula": "Ba2NiRhIn6", "space_group": "R-3m", "property": "orbital make-up of the electronic states", "method": {"name": "r²SCAN, with Löwdin's projections of the states", "program": "our DFT code", "known_error": "In our tests on 61 crystals, our DFT code and VASP agreed within 0.05 eV on a centre and 1 point on a share nine times in ten, but another choice of orbitals often changes a share by 10 to 60% of itself, and typically moves a centre by 0.1 eV, or by 0.3 for an early metal's d and 0.7 for a metal's p."}, "notes": ["Our DFT code projects the states on free atoms' orbitals, made orthogonal by Löwdin's method, and our own script averages over energy, so counts and shares are approximate.", "A shell's centre is the mean energy of the middle 80% of its filled states, over all its element's atoms, and its marks are the means around their 10% and 90% points. Its count includes its share of the bonds, so a formally empty shell has one too.", "Energies are from the Fermi level, and states are counted down to −12 eV, or −17 for Ba 5p, In 5s and In 5p. A shell may have gaps between its marks, so its centre is a mean and needn't be a level. Weight in a distant band can pull a mark far out, and the centre too.", "Densities of states are of both spins, and are converged to about 5%, except beside narrow peaks and in dips. Those at the Fermi level are averaged over about 0.1 eV, so beside a steep edge they take in its tail.", "The rest of the states lies in shells that aren't named, such as most elements' outer s, or in no orbital, as between the atoms. Most metals' empty p shells aren't projected on, so their neighbours' counts and shares take in part of that weight.", "The empty d shell of Ba is projected on for the shares, and not for the counts.", "The d shell of Ba is wide enough to take in part of the neighbours' states, so its weight at the Fermi level can be too high.", "These states are calculated without spin–orbit coupling, which would split Ba 5p and In 5p."], "structure": {"cell": {"a": 7.2, "c": 17.887}, "sites": [["Ba", "6c", 0, 0, 0.2778], ["Ni", "3a", 0, 0, 0], ["Rh", "3b", 0, 0, 0.5], ["In", "18h", 0.1455, 0.8545, 0.1001]], "relaxed_in": "r²SCAN", "starting_structure": "a calculated one from the Alexandria database"}, "values": {"filled_shells": {"Ba 5p": {"electrons_per_atom": 5.9, "centre_eV": -14.32, "lower_mark_eV": -14.5, "upper_mark_eV": -14.0}, "Ni 3d": {"electrons_per_atom": 8.9, "centre_eV": -2.24, "lower_mark_eV": -3.1, "upper_mark_eV": -1.2}, "Rh 4d": {"electrons_per_atom": 8.5, "centre_eV": -2.73, "lower_mark_eV": -4.1, "upper_mark_eV": -1.3}, "In 5s": {"electrons_per_atom": 1.3, "centre_eV": -5.78, "lower_mark_eV": -8.1, "upper_mark_eV": -3.2}, "In 5p": {"electrons_per_atom": 2.2, "centre_eV": -2.81, "lower_mark_eV": -7.4, "upper_mark_eV": -0.6}}, "states_at_the_fermi_level_per_eV_per_atom": 0.24, "mean_states_per_eV_per_atom_in_ranges_from_the_fermi_level": {"−1.5 to 0 eV": 0.46, "−0.3 to 0 eV": 0.2, "0 to 0.3 eV": 0.39, "0 to 1.5 eV": 0.59}, "shares_at_the_fermi_level_percent": {"In 5p": 46, "Ba 5d": 17, "Rh 4d": 11, "In 5s": 10, "Ni 3d": 10, "the rest": 6}, "states_at_the_fermi_level_per_eV_per_atom_of_its_element": {"Ba 5d": 0.2, "Ni 3d": 0.23, "Rh 4d": 0.27, "In 5s": 0.039, "In 5p": 0.18}}, "ground_state": {"method": "r²SCAN", "program": "our DFT code", "energy_above_hull_meV_per_atom": 70, "magnetic_order": "none"}, "notes_on_the_results": {"notes": ["Within 1.5 eV of the Fermi level the density of states, per eV and atom and averaged over about 0.1 eV, is highest (0.95) at −0.85 eV. It stays above half of that from −1.08 to −0.48 eV. Within 1.5 eV of the Fermi level it is lowest (0.19) at −0.15 eV."]}, "run_times": {"this_property": ["Our DFT code, r²SCAN single point with density of states, 2 runs (10 atoms, 6×6×6 k-mesh, 11×11×11 k-mesh for the density of states): 28 to 29 s each on 16 vCPUs (AMD EPYC).", "Of these, the runs added for the analysis of the shells (methods run: r²SCAN) used 7.5 vCPU-minutes.", "Of these, the runs added for the analysis of the Fermi level (methods run: r²SCAN) used 7.7 vCPU-minutes.", "A calculation may also rest on runs that weren't added for it."]}}